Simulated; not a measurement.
{"formula": "InAlN2", "space_group": "Pna2_1", "property": "surface energy and band edges", "of": {"face": "(1 0 0)", "termination": "InN, with Al at 0.12 Å beneath it as cut"}, "method": {"name": "r²SCAN on a slab, with HSE06 for the band edges that are marked so", "program": "dft", "known_error": "In our tests on ten faces, ionisation energies were on average 0.4 eV off in HSE06 and 0.8 in r²SCAN, and up to 1.1 and 1.7 too low (MgO), and seven faces' affinities 0.3 and 0.4 eV off on average, and up to 0.9 and 1.2; the surface energy is untested."}, "notes": ["The band edges are the crystal's own, and leave out the face's states in the gap.", "The cut breaks 5.6 Al–N (1.90 Å) and 5.6 In–N (2.15 Å) bonds per nm², for the two new faces together.", "The slab is bare and stoichiometric. A learned potential (PET-OMat) chose its cut and starting positions, from which r²SCAN relaxed it, with its middle held. A reconstruction may have been missed.", "The remaining notes are on the crystal's structure and ground state.", "The gap in r²SCAN is typically 20 to 30% too narrow, by our tests."], "structure": {"cell": {"a": 5.714, "b": 6.646, "c": 5.359}, "sites": [["In", "4a", 0.0908, 0.1235, 0], ["Al", "4a", 0.0761, 0.6256, 0.0028], ["N", "4a", 0.0596, 0.6032, 0.3545], ["N", "4a", 0.1042, 0.147, 0.4061]], "relaxed_in": "r²SCAN", "starting_structure": "a calculated one from the Materials Project", "slab": {"atoms": 48, "thickness_A": 17.1, "surface_cell": {"a": 5.36, "b": 6.65, "gamma": 90.0}}}, "values": {"surface_energy_J_per_m2": 1.85, "ionisation_energy_eV": 5.84, "electron_affinity_eV": 3.8, "ionisation_energy_hse06_eV": 6.25, "electron_affinity_hse06_eV": 3.47, "gap_at_face_eV": 1.36, "filled_surface_states_above_valence_top_eV": 0.46, "empty_surface_states_below_conduction_bottom_eV": 0.22, "tensile_surface_stress_averaged_over_directions_N_per_m": -1.3, "outer_atoms_move_out_from_slab_middle_A": {"In": -0.14, "N": -0.07}}, "ground_state": {"method": "r²SCAN", "program": "dft", "energy_above_hull_meV_per_atom": 14, "magnetic_order": "none"}, "run_times": {"this_property": ["The learned potential PET-OMat, first guess at the structure, which DFT may not use (16 atoms): 8 s on 4 vCPUs (AMD EPYC).", "The learned potential PET-OMat, screening and relaxations of candidate slabs, 3 runs (at most 128 atoms): from 53 s (1 face) to 10 min (13 faces) on 16 vCPUs, summing to 13 min.", "r²SCAN relaxation in a fixed cell (32 atoms, 9 k-points, cell with vacuum, 5 steps): 62 s on 4 vCPUs (Intel Xeon Platinum 8488C).", "r²SCAN relaxation in a fixed cell, 7 runs (cell with vacuum): from 15 s (32 atoms, 9 k-points, 5 steps) to 38 s (80 atoms, 6 k-points, 5 steps) on 16 vCPUs, summing to 2.4 min.", "r²SCAN single point, 10 runs: from 10 s (16 atoms, 4×4×4 k-mesh) to 66 s (48 atoms, 12 k-points, cell with vacuum) on 4 vCPUs, summing to 4.4 min.", "r²SCAN single point, 6 runs (cell with vacuum): from 10 s (48 atoms, 6 k-points) to 45 s (80 atoms, 12 k-points) on 16 vCPUs (AMD EPYC), summing to 2.8 min.", "r²SCAN single point with band energies, 4 runs (cell with vacuum): from 40 s (48 atoms, 16 k-points, bands at 28 k-points) to 92 s (80 atoms, 12 k-points, bands at 29 k-points) on 16 vCPUs (AMD EPYC), summing to 3.8 min.", "r²SCAN single point with band energies, 2 runs (16 atoms, bands at 1 k-point): 10 s (54 k-points) and 10 s (36 k-points) on 4 vCPUs (AMD EPYC).", "HSE06 single point with band energies (16 atoms, 54 k-points, bands at 2 k-points): 35 s on 16 vCPUs (Intel Xeon).", "HSE06 single point, 4 runs (cell with vacuum): from 2.8 min (32 atoms, 9 k-points) to 8.2 min (48 atoms, 6 k-points) on 16 vCPUs (AMD EPYC), summing to 19 min.", "Together these used 11 vCPU-hours.", "These runs were for 4 cuts of its faces together."]}}